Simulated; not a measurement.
{"material": "A free film of polar orthorhombic (Pca2₁) Hf0.5Zr0.5O2 with (010) faces, 6 layers of cations thick, at its crystal's own lattice, with 1 × (HCl taken up) on each face of the cell", "series": ["A free film of polar orthorhombic (Pca2₁) Hf0.5Zr0.5O2 with (010) faces, 6 layers of cations thick, at its crystal's own lattice, with both faces ended alike. What changes is the ending.", "A free film of a compound in the phase polar orthorhombic (Pca2₁) with (010) faces, 6 layers of cations thick, at its crystal's own lattice, with 1 × (HCl taken up) on each face of the cell. What changes is the compound.", "A free film of Hf0.5Zr0.5O2 with faces that come from the fluorite cube's {100}, 6 layers of cations thick, at its crystal's own lattice, with 1 × (HCl taken up) on each face of the cell. What changes is the phase and its face.", "A free film of polar orthorhombic (Pca2₁) Hf0.5Zr0.5O2 with (010) faces, 6 layers of cations thick, at its crystal's own lattice, with n × (HCl taken up) on each face of the cell. What changes is the number n."], "method": "Plane-wave PAW DFT in VASP 6.6.1, with static nuclei and a 600 eV cutoff, on a neutral periodic film of Zr6Hf6O24Cl2H2 with 14 Å of vacuum and a dipole correction. It was cut from the crystal's r²SCAN+rVV10 structure (indexed on a cell of 5.248, 5.039 and 5.061 Å at 90.0°, 90.2° and 90.0°), with a face of 5.061 × 5.248 Å at 90.2°. Hf and Zr fill alternate planes, which cross the film. Energies are on a 2×2 k-mesh that is shifted off Γ. Levels are on a 2×2 one with Γ, which can miss a band's edge, and so are HSE06's energies, as differences from r²SCAN+rVV10's. One-shot HSE06 is HSE06's energy and levels on r²SCAN+rVV10's orbitals, without self-consistency. There is no vibrational energy, substrate or electrode. The learned potential PET-MAD, with an electrostatic term of ours, relaxed 423 arrangements of a face on 1 cut of the crystal, with the inside held, and then 48 whole films. It also relaxed 8 starts made from the forms that like films take at another thickness or strain, in a smaller cell or in a like compound, or from its own with Hf and Zr exchanged. With steps from PET-MAD, r²SCAN+rVV10 relaxed 6 structures, and this is the lowest that keeps the phase. The others ended +0.01, +0.03, +0.05, +0.06 and +0.06 eV from it. No larger cell was searched, and no other phase unless this film or a like one fell into it. Every atom was free, with no symmetry. The other functionals' values are single points on that structure and on its crystal's. By our own marks, a film keeps its phase if at most a twentieth of its middle layers' bonds break, as few are new, and as vectors they lie within 0.35 Å of the crystal's on average. A bond that moves by over 1.2 Å counts as broken.", "known_errors": ["We have no measured energy for this sort of ending.", "The crystals' ionisation energies in HSE06, one-shot or self-consistent, against 9 from photoemission on oxides and GaN: 7% off on average (our mark is 10%), and 3 are too large in size; the changes between them are 71% off (mark 50%), and 24 of 27 go the right way. This missed our marks.", "A search with twice the effort, from another seed, found a lower form, by over 0.02 J/m², in 3 of 34 films with an ending or moved ions that keep their phase. The largest gain was 0.09 J/m², or 8% of their mean surface energy.", "The records give the forms so found, but a film with no such start may have missed as much.", "With hydrogen on the faces, the levels depend on which of several nearly tied arrangements is lowest. In 33 of our first 94 watered films with several forms, those within 0.1 eV of each other differed by over 0.5 eV in the vacuum's step, and by up to 1.9 eV, or 30% of an ionisation energy.", "In PBEsol, Quantum ESPRESSO's energies for each area differ from VASP's by 1.1% on average, in 82 of our bare films.", "On average over the 306 of our bare Hf0.5Zr0.5O2 films that had both, one-shot HSE06 differs from self-consistent HSE06 by 0.2% in the energy for each area, +0.05 eV (+0.6%) in the ionisation energy and +0.13 eV (+2.4%) in the gap."], "doubts": ["Some of these results are doubtful; see the notes after them."], "thickness_at_the_crystal's_density_nm": 1.51, "r²SCAN+rVV10_phase": "Of the 40 bonds that its middle has as cut, it has broken 0, and it has made 0 new. As vectors they lie 0.04 Å from the crystal's. The coordination there is 6.8. So it keeps its phase.", "energies": {"about": "The film's energy over that of its crystal and the gases, for the area of its two faces, so it's their mean. The cell takes up 2 HCl, as free molecules at 0 K.", "surface_energy_J_per_m2": {"r²SCAN+rVV10": 0.856, "r²SCAN": 0.739, "PBEsol": 0.634, "LDA": 0.611, "one-shot HSE06": 0.696, "HSE06": 0.691, "spread_as_percent_of_the_main_value": 29}, "the_compound's_usual_phase": "monoclinic (P2₁/c)", "the_film's_energy_over_that_phase's_crystal_and_the_gases_meV_per_cation": {"r²SCAN+rVV10": 275.3, "r²SCAN": 258.9, "PBEsol": 230.4, "LDA": 212.1, "one-shot HSE06": 258.4, "HSE06": 257.4}, "its_own_crystal's_part_of_that_meV_per_cation": {"r²SCAN+rVV10": 38.7, "r²SCAN": 54.6, "PBEsol": 55.2, "LDA": 43.3, "one-shot HSE06": 66.1, "HSE06": 66.5}, "coverage": "3.76 × (HCl taken up) per nm²", "energy_of_the_change_from_the_bare_film_eV": {"for": "each (HCl taken up)", "r²SCAN+rVV10": -2.23, "r²SCAN": -2.026, "PBEsol": -1.941, "LDA": -2.343, "one-shot HSE06": -1.885, "HSE06": -1.886, "methods_agree_on_the_sign": "yes"}}, "r²SCAN+rVV10_stress": {"about": "The film's stress beyond its crystal's, as the mean of its two faces. It's positive where a face would shrink, and x is along the cell's first axis.", "surface_stress_N_per_m": {"xx": -2.24, "yy": -0.28, "xy": 1.71}}, "r²SCAN+rVV10_polarisation": {"cations'_mean_shift_against_the_anions_along_x_y_and_the_normal_A": {"in_the_crystal": [-0.288, 0.015, 0.0], "in_the_film's_middle": [-0.298, 0.01, 0.0]}, "about_that_shift": "The film's is the crystal's, plus the mean change in each middle cation's offset from the centre of the 8 anions that are its nearest in the unstrained crystal.", "that_shift_in_the_middle_along_the_crystal's_as_percent_of_it": 103}, "levels_eV": {"the_top's_vacuum_over_the_bottom's": {"r²SCAN+rVV10": 0.0, "r²SCAN": 0.0, "PBEsol": 0.0, "LDA": 0.0, "HSE06": 0.0}, "about_the_edges": "Against the vacuum beside each face. The film's own edges are its last filled and first empty levels, wherever in the film they lie. The crystal's edges are those of the bulk, placed by the mean potential at the middle layers' cations, so they leave out surface states and confinement.", "the_film's_own_edges": {"r²SCAN+rVV10": {"top": {"ionisation_energy": 7.78, "electron_affinity": 3.81}, "bottom": {"ionisation_energy": 7.78, "electron_affinity": 3.81}, "gap": 3.97}, "one-shot HSE06": {"top": {"ionisation_energy": 8.48, "electron_affinity": 3.35}, "bottom": {"ionisation_energy": 8.48, "electron_affinity": 3.35}, "gap": 5.13}, "HSE06": {"top": {"ionisation_energy": 8.45, "electron_affinity": 3.45}, "bottom": {"ionisation_energy": 8.45, "electron_affinity": 3.44}, "gap": 5.0}}, "the_crystal's_edges": {"r²SCAN+rVV10": {"top": {"ionisation_energy": 8.27, "electron_affinity": 3.69}, "bottom": {"ionisation_energy": 8.27, "electron_affinity": 3.69}, "gap": 4.57}, "one-shot HSE06": {"top": {"ionisation_energy": 9.02, "electron_affinity": 3.22}, "bottom": {"ionisation_energy": 9.02, "electron_affinity": 3.22}, "gap": 5.8}, "HSE06": {"top": {"ionisation_energy": 9.04, "electron_affinity": 3.33}, "bottom": {"ionisation_energy": 9.04, "electron_affinity": 3.32}, "gap": 5.71}}, "change_in_the_crystal's_ionisation_energy_from_the_bare_film_as_the_faces'_mean": {"r²SCAN+rVV10": 0.55, "one-shot HSE06": 0.54, "HSE06": 0.57, "methods_agree_on_the_sign": "yes"}}, "r²SCAN+rVV10_structure": {"about": "Coordinations are Hoppe's effective ones, with their weighted bond lengths. An anion's charge is Bader's, with its hydrogens'. A face's anions are those down to 1.2 Å under its outer layer of cations.", "space_group_within_0.05_A": "Pc", "its_cut_leaves_two_like_faces": true, "the_crystal": {"coordination": 6.8, "bond_A": 2.139, "bader_charge_e": 2.67, "anions": ["4 O on 3 cations at 2.11 Å, -1.33 e", "4 O on 4 cations at 2.18 Å, -1.34 e"]}, "layers_of_cations_from_the_top": {"coordination": [6.3, 6.8, 6.8, 6.8, 6.8, 6.3], "bond_A": [2.158, 2.14, 2.142, 2.142, 2.14, 2.158], "bader_charge_e": [2.62, 2.67, 2.67, 2.67, 2.67, 2.62]}, "spacings_between_them_A": [2.321, 2.7, 2.334, 2.7, 2.321], "their_changes_from_the_crystal's_percent": [-1.0, 0.2, -0.4, 0.2, -1.0], "each_face's_anions_and_any_foreign_ones_inside": {"top": ["1 Cl on 2 cations at 2.73 Å, -0.69 e", "1 O on 2 cations at 1.94 Å, -1.17 e", "2 O on 4 cations at 2.20 Å, -1.36 e", "1 OH on 2 cations at 2.12 Å, -0.67 e"], "bottom": ["1 Cl on 2 cations at 2.73 Å, -0.69 e", "1 O on 2 cations at 1.94 Å, -1.17 e", "2 O on 4 cations at 2.20 Å, -1.36 e", "1 OH on 2 cations at 2.12 Å, -0.67 e"]}, "cell_A": [[5.061, 0.0, 0.0], [-0.019, 5.248, 0.0], [0.0, 0.0, 30.2]], "fractional_positions": {"Cl": "0.0467 0.2041 0.7675; 0.0466 0.7039 0.2325", "H": "0.2981 0.9017 0.7624; 0.2980 0.4017 0.2376", "O": "0.4098 0.8020 0.7425; 0.9013 0.6747 0.7365; 0.4746 0.2612 0.6770; 0.9766 0.2319 0.6714; 0.4840 0.7452 0.6602; 0.9904 0.7506 0.6569; 0.6033 0.1246 0.5969; 0.1079 0.3678 0.5952; 0.1112 0.8699 0.5705; 0.6061 0.6253 0.5705; 0.4878 0.2642 0.5071; 0.9895 0.2367 0.5068; 0.9895 0.7367 0.4932; 0.4878 0.7642 0.4929; 0.6061 0.1253 0.4295; 0.1111 0.3698 0.4295; 0.1079 0.8677 0.4048; 0.6034 0.6246 0.4031; 0.9905 0.2504 0.3431; 0.4841 0.2451 0.3398; 0.9766 0.7317 0.3286; 0.4746 0.7610 0.3230; 0.9011 0.1744 0.2636; 0.4097 0.3019 0.2575", "Zr": "0.7426 0.9514 0.7055; 0.7282 0.4627 0.6284; 0.7393 0.9671 0.5388; 0.7393 0.4670 0.4612; 0.7283 0.9626 0.3716; 0.7426 0.4512 0.2945", "Hf": "0.2080 0.5360 0.7043; 0.2384 0.0360 0.6277; 0.2386 0.5340 0.5385; 0.2386 0.0340 0.4615; 0.2384 0.5359 0.3723; 0.2080 0.0359 0.2957"}}, "notes_on_the_results": {"doubts": ["The bare film that its change counts from is only metastable, 0.40 J/m² over one that has left the phase, in r²SCAN+rVV10."]}, "run_times": ["a crystal's r²SCAN+rVV10 relaxation in VASP, with steps from PET-MAD, 2 runs (12 atoms): 255 to 281 s each on 16 vCPUs (AMD EPYC, Intel Xeon).", "a search of the faces with the learned potential PET-MAD, 5 runs (36 to 40 atoms): 166 to 260 s each on 16 vCPUs (AMD EPYC, Intel Xeon).", "a film's r²SCAN+rVV10 relaxation in VASP, with steps from PET-MAD, 11 runs (36 to 40 atoms): 508 to 1,579 s each on 16 vCPUs (AMD EPYC, Intel Xeon).", "relaxations with the learned potential PET-MAD, 10 runs (36 to 40 atoms): 21 to 117 s each on 8 vCPUs (AMD EPYC, Intel Xeon).", "a film's single points in VASP, in r²SCAN+rVV10, r²SCAN, PBEsol and the LDA, with Bader's charges by critic2, 2 runs (36 to 40 atoms): 504 to 540 s each on 16 vCPUs (Intel Xeon).", "a film's one-shot HSE06 single point in VASP, after one in r²SCAN+rVV10, 2 runs (36 to 40 atoms): 392 to 475 s each on 16 vCPUs (AMD EPYC).", "a film's HSE06 single point in VASP, after one in r²SCAN+rVV10, 2 runs (36 to 40 atoms): 1,589 to 2,759 s each on 32 vCPUs (AMD EPYC, Intel Xeon).", "a crystal's single points in VASP, in r²SCAN+rVV10, r²SCAN, PBEsol and the LDA, with Bader's charges by critic2 (12 atoms): 218 s on 8 vCPUs (AMD EPYC).", "a crystal's one-shot HSE06 single point in VASP, after one in r²SCAN+rVV10, 3 runs (12 atoms): 122 to 210 s each on 8 vCPUs (AMD EPYC).", "a crystal's HSE06 single point in VASP, after one in r²SCAN+rVV10 (12 atoms): 890 s on 16 vCPUs (AMD EPYC).", "a crystal's single points in VASP, in r²SCAN+rVV10, r²SCAN, PBEsol and the LDA, with Bader's charges by critic2, 2 runs (12 atoms): 169 to 322 s each on 16 vCPUs (AMD EPYC).", "a crystal's HSE06 single point in VASP, after one in r²SCAN+rVV10, 2 runs (12 atoms): 929 to 1,161 s each on 32 vCPUs (AMD EPYC).", "a molecule's r²SCAN+rVV10 relaxation in VASP, and its single points in the other functionals (2 atoms): 239 s on 16 vCPUs (AMD EPYC)."]}